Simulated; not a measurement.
{"material": "Sr₀.₅Pb₀.₅GeO₃/SrTiO₃ on Sr₀.₅Pb₀.₅GeO₃(001)", "family": "junctions of perovskite oxides", "design": {"substrate": "Sr0.5Pb0.5GeO3", "face": "001", "first": "Sr0.5Pb0.5GeO3", "second": "SrTiO3"}, "junction": "Sr₀.₅Pb₀.₅GeO₃/SrTiO₃ on Sr₀.₅Pb₀.₅GeO₃(001)", "structure": "perovskite", "substrate": "Sr₀.₅Pb₀.₅GeO₃", "face": "(001)", "method": {"program": "dft", "version": "0.2.0 for most permittivities and relaxations of superlattices", "settings": "PAW at 520 eV. Each layer is relaxed in r²SCAN as a strained bulk crystal. Its band edges are those of a dielectric-dependent hybrid, which is PBE0 with its share of exact exchange set once to the inverse of the layer's electronic permittivity in r²SCAN. r²SCAN adds the shifts from a finer k-mesh and from spin–orbit coupling. The potentials at the atoms of an r²SCAN superlattice line up the two layers, whose middles are held while the interfaces relax, and the barriers are the mean of its two interfaces'."}, "check_against_measurements": {"summary": "The barrier for holes was compared with five measured junctions (Schafranek et al., 2011; Treske et al., 2015; Baniecki et al., 2017; Kim et al., 2019; Hoffmann et al., 2026), which are too few for a verdict. Two of the five are photoemission values that their authors think 0.3 and 0.4 eV too small, and two more junctions were left out since laboratories disagree. Its mean error was 0.58 eV in a value, more than the measured values' mean size of 0.34 eV, and 0.43 eV in a change between two junctions, which beats predicting no change (0.73 eV) only through one of the five. Two barriers calculated as 1.1 eV were measured as 0.16 and 0.30 eV, and one calculated as −0.54 eV as 0.15 eV. HSE06, which hadn't been chosen beforehand, did better on the same five, with 0.37 eV in a value and 0.16 eV in a change. The barrier for electrons did worse than predicting no change, with a mean error of 1.2 eV on six junctions, whose values were derived from valence offsets and gaps, or from tunnelling fits that their authors call underestimates (Kim et al., 2017 and 2019; Cho et al., 2021). Alloys and the gaps are unchecked.", "properties": {"barrier for holes": {"bar": "missed, with too few cases, an error in a change of 0.43 eV, against a bar of 0.35 and 0.73 for predicting no change, and an error in a value of 0.58 eV, against a bar of 0.17", "least_change_taken_as_resolved": "0.75 eV"}}, "failed": {"barrier for electrons": "an error in a change of 0.83 eV, against a bar of 0.13 and 0.27 for predicting no change"}}, "warnings": "An alloy is one small ordered cell, the interfaces are undoped, and the atoms don't vibrate. Whether a layer could be grown, or would relax its strain, separate or take another structure, is untested. Each bulk layer keeps a centre of inversion, so a ferroelectric is calculated unpolarised. The superlattice's free planes can polarise. In five junctions with a titanate, barring their moves in the plane changed the r²SCAN line-up by up to 0.05 eV. Relaxed in the DFT code's r²SCAN, eleven alloys' lattice constants lay from 0.1% below to 0.8% above the interpolated ones, so an alloy's strains can be out by that much. Two B cations in equal amounts are in rock-salt order, whose gap may be far from a random alloy's. The layers share an AO plane at one interface and a BO₂ plane at the other, and the barriers are the mean of the two. Those planes leave no charge even where the cations' valences differ, so any electron gas is left out.", "definitions": "The barrier for electrons is the second layer's conduction edge less the first's, and that for holes is the first's valence edge less the second's. Of the four methods, the last is the result, and the only one that the check against measurements speaks of. The substrate only sets the lattice in the plane. Strain is positive under tension, against a lattice that in an alloy is interpolated linearly between calculated ones.", "barriers_from_the_first_layer_into_the_second_eV": {"r²SCAN": {"electrons": 1.461, "holes": 0.665}, "HSE06": {"electrons": 1.647, "holes": 0.858}, "dielectric-dependent hybrid": {"electrons": 1.625, "holes": 0.726}, "that hybrid with spin–orbit coupling": {"electrons": 1.626, "holes": 0.741}}, "calculated_alignment": "straddling (type I)", "layers": [{"material": "Sr₀.₅Pb₀.₅GeO₃", "is_an_ordered_model_of_an_alloy": true, "strains_along_the_cell_vectors_in_the_plane_percent": [0.0, 0.0], "principal_strains_in_the_plane_percent": [0.0, 0.0], "strain_along_the_growth_percent": 0.08, "mean_bonds_A": {"Ge–O": 1.911}, "mean_B_O_B_angles_degrees": {"in the plane": 178.4, "across the plane": 180.0}, "electronic_permittivity_r2scan": 5.11, "share_of_exact_exchange": 0.196, "orbitals_of_the_edges_r2scan": {"valence": {"O 2s": 0.005, "O 2p": 0.606, "Ge 4p": 0.013, "Pb 6s": 0.375}, "conduction": {"O 2s": 0.253, "Ge 4s": 0.741}}, "gap_eV": {"r²SCAN": 0.352, "HSE06": 1.069, "dielectric-dependent hybrid": 1.306, "that hybrid with spin–orbit coupling": 1.28}, "structure_before_relaxing_A": {"symbols": ["O", "O", "O", "O", "O", "O", "O", "O", "O", "O", "O", "O", "Ge", "Ge", "Ge", "Ge", "Sr", "Pb", "Sr", "Pb"], "cell": [[5.404, 0.0, 0.0], [0.0, 5.404, 0.0], [0.0, 0.0, 7.643]], "positions": [[1.2159, 1.4861, -0.19106], [3.9179, 1.2159, 0.19106], [1.4861, 4.1881, -0.19106], [4.1881, 3.9179, 0.19106], [0.270221, 0.0, 1.91075], [2.431779, 2.702, 1.91075], [1.2159, 1.4861, 4.01256], [3.9179, 1.2159, 3.63044], [1.4861, 4.1881, 4.01256], [4.1881, 3.9179, 3.63044], [-0.270221, 0.0, 5.73225], [2.972221, 2.702, 5.73225], [0.0, 0.0, 0.0], [2.702, 2.702, 0.0], [0.0, 0.0, 3.8215], [2.702, 2.702, 3.8215], [2.702, 0.0, 1.91075], [0.0, 2.702, 1.91075], [2.702, 0.0, 5.73225], [0.0, 2.702, 5.73225]]}, "structure_after_relaxing_A": {"symbols": ["O", "O", "O", "O", "O", "O", "O", "O", "O", "O", "O", "O", "Ge", "Ge", "Ge", "Ge", "Sr", "Pb", "Sr", "Pb"], "cell": [[5.404, 0.0, 0.0], [0.0, 5.404, 0.0], [0.0, 0.0, 7.649087]], "positions": [[1.370118, 1.331889, 7.648686], [4.034586, 1.33258, 0.000582], [1.369414, 4.07142, 7.648506], [4.033882, 4.072111, 0.000401], [0.000794, -0.000159, 1.912272], [2.701282, 2.702236, 1.912272], [1.370118, 1.331889, 3.824945], [4.034586, 1.33258, 3.823962], [1.369414, 4.07142, 3.825125], [4.033882, 4.072111, 3.824142], [5.403206, 0.000159, 5.736816], [2.702718, 2.701764, 5.736816], [-0.0, 0.0, 0.0], [2.702, 2.702, 0.0], [-0.0, 0.0, 3.824544], [2.702, 2.702, 3.824544], [2.702118, 0.000175, 1.912272], [-0.000225, 2.701981, 1.912272], [2.701882, -0.000175, 5.736816], [0.000225, 2.702019, 5.736816]]}}, {"material": "SrTiO₃", "is_an_ordered_model_of_an_alloy": false, "strains_along_the_cell_vectors_in_the_plane_percent": [-2.17, -2.17], "principal_strains_in_the_plane_percent": [-2.17, -2.17], "strain_along_the_growth_percent": 1.81, "mean_bonds_A": {"Ti–O": 1.947}, "mean_B_O_B_angles_degrees": {"in the plane": 165.7, "across the plane": 179.9}, "electronic_permittivity_r2scan": 5.63, "share_of_exact_exchange": 0.178, "orbitals_of_the_edges_r2scan": {"valence": {"O 2p": 0.988, "Ti 3d": 0.006}, "conduction": {"O 2p": 0.019, "Ti 3d": 0.981}}, "gap_eV": {"r²SCAN": 2.477, "HSE06": 3.575, "dielectric-dependent hybrid": 3.657, "that hybrid with spin–orbit coupling": 3.647}, "structure_before_relaxing_A": {"symbols": ["O", "O", "O", "O", "O", "O", "O", "O", "O", "O", "O", "O", "Ti", "Ti", "Ti", "Ti", "Sr", "Sr", "Sr", "Sr"], "cell": [[5.404, 0.0, 0.0], [0.0, 5.404, 0.0], [0.0, 0.0, 7.915625]], "positions": [[1.2159, 1.4861, -0.197894], [3.9179, 1.2159, 0.197894], [1.4861, 4.1881, -0.197894], [4.1881, 3.9179, 0.197894], [0.270196, 0.0, 1.978906], [2.431804, 2.702, 1.978906], [1.4861, 1.2159, 4.155706], [4.1881, 1.4861, 3.759919], [1.2159, 3.9179, 4.155706], [3.9179, 4.1881, 3.759919], [-0.270196, 0.0, 5.936719], [2.972196, 2.702, 5.936719], [0.0, 0.0, 0.0], [2.702, 2.702, 0.0], [0.0, 0.0, 3.957813], [2.702, 2.702, 3.957813], [2.702, 0.0, 1.978906], [0.0, 2.702, 1.978906], [2.702, 0.0, 5.936719], [0.0, 2.702, 5.936719]]}, "structure_after_relaxing_A": {"symbols": ["O", "O", "O", "O", "O", "O", "O", "O", "O", "O", "O", "O", "Ti", "Ti", "Ti", "Ti", "Sr", "Sr", "Sr", "Sr"], "cell": [[5.404, 0.0, 0.0], [0.0, 5.404, 0.0], [0.0, -0.000409, 7.953164]], "positions": [[1.181115, 1.520477, 7.951692], [3.883115, 1.181113, 0.001471], [1.520885, 4.222477, 7.951692], [4.222885, 3.883113, 0.001471], [0.002144, -0.000102, 1.988291], [2.699856, 2.701898, 1.988291], [1.520885, 1.180909, 3.978053], [4.222885, 1.520682, 3.975111], [1.181115, 3.882909, 3.978053], [3.883115, 4.222682, 3.975111], [5.401856, -0.000307, 5.964873], [2.704144, 2.701693, 5.964873], [0.0, -0.0, 0.0], [2.702, 2.702, -0.0], [0.0, -0.000205, 3.976582], [2.702, 2.701795, 3.976582], [2.701988, -0.000102, 1.988291], [1.2e-05, 2.701898, 1.988291], [2.702012, -0.000307, 5.964873], [-1.2e-05, 2.701693, 5.964873]]}}], "superlattice": {"thicknesses_A": {"Sr₀.₅Pb₀.₅GeO₃": 21.0, "SrTiO₃": 25.8}, "atoms_held": [1, 3, 6, 8, 11, 14, 17, 20, 23, 26, 29, 31, 34, 36, 39, 42, 45, 48, 51, 53, 56, 59, 63, 66, 70, 73, 76, 79, 82, 85, 89, 92, 95, 98, 102, 105, 108, 111, 115, 118], "structure_before_relaxing_A": {"symbols": ["O", "O", "O", "O", "O", "O", "O", "O", "O", "O", "O", "O", "O", "O", "O", "O", "O", "O", "O", "O", "O", "O", "O", "O", "O", "O", "O", "O", "O", "O", "O", "O", "O", "Ge", "Ge", "Ge", "Ge", "Ge", "Ge", "Ge", "Ge", "Ge", "Ge", "Ge", "Sr", "Sr", "Sr", "Pb", "Pb", "Pb", "Sr", "Sr", "Pb", "Pb", "Pb", "O", "O", "O", "O", "O", "O", "O", "O", "O", "O", "O", "O", "O", "O", "O", "O", "O", "O", "O", "O", "O", "O", "O", "O", "O", "O", "O", "O", "O", "O", "O", "O", "O", "O", "O", "O", "O", "O", "O", "Ti", "Ti", "Ti", "Ti", "Ti", "Ti", "Ti", "Ti", "Ti", "Ti", "Ti", "Ti", "Ti", "Sr", "Sr", "Sr", "Sr", "Sr", "Sr", "Sr", "Sr", "Sr", "Sr", "Sr", "Sr", "Sr"], "cell": [[5.404, 0.0, 0.0], [0.0, 5.404, 0.0], [0.0, -0.001329, 46.882772]], "positions": [[1.370118, 1.33056, 46.882371], [1.370118, 1.331889, 7.648686], [1.370118, 1.331889, 15.297773], [4.034586, 1.33258, 7.649669], [4.034586, 1.33258, 15.298756], [1.369414, 4.070091, 46.882191], [1.369414, 4.07142, 7.648506], [1.369414, 4.07142, 15.297593], [4.033882, 4.072111, 7.649488], [4.033882, 4.072111, 15.298575], [0.000794, 5.403841, 1.912272], [0.000794, -0.000159, 9.561359], [0.000794, -0.000159, 17.210446], [2.701282, 2.702236, 1.912272], [2.701282, 2.702236, 9.561359], [2.701282, 2.702236, 17.210446], [1.370118, 1.331889, 3.824945], [1.370118, 1.331889, 11.474032], [1.370118, 1.331889, 19.123119], [4.034586, 1.33258, 3.823962], [4.034586, 1.33258, 11.473049], [4.034586, 1.33258, 19.122136], [1.369414, 4.07142, 3.825125], [1.369414, 4.07142, 11.474212], [1.369414, 4.07142, 19.123299], [4.033882, 4.072111, 3.824142], [4.033882, 4.072111, 11.473229], [4.033882, 4.072111, 19.122316], [5.403206, 0.000159, 5.736816], [5.403206, 0.000159, 13.385903], [2.702718, 2.701764, 5.736816], [2.702718, 2.701764, 13.385903], [2.702718, 2.701764, 21.03499], [-0.0, 0.0, -0.0], [-0.0, 0.0, 7.649087], [-0.0, 0.0, 15.298174], [2.702, 2.702, 7.649087], [2.702, 2.702, 15.298174], [-0.0, 0.0, 3.824544], [-0.0, 0.0, 11.473631], [-0.0, 0.0, 19.122718], [2.702, 2.702, 3.824544], [2.702, 2.702, 11.473631], [2.702, 2.702, 19.122718], [2.702118, 0.000175, 1.912272], [2.702118, 0.000175, 9.561359], [2.702118, 0.000175, 17.210446], [5.403775, 2.701981, 1.912272], [5.403775, 2.701981, 9.561359], [5.403775, 2.701981, 17.210446], [2.701882, 5.403825, 5.736816], [2.701882, -0.000175, 13.385903], [0.000225, 2.702019, 5.736816], [0.000225, 2.702019, 13.385903], [0.000225, 2.702019, 21.03499], [1.181115, 1.520784, 23.021808], [1.181115, 1.520375, 30.974972], [1.181115, 1.519966, 38.928136], [3.883115, 1.181011, 23.024751], [3.883115, 1.180602, 30.977915], [3.883115, 1.180193, 38.931079], [3.883115, 1.181113, 0.001471], [1.520885, 4.222784, 23.021808], [1.520885, 4.222375, 30.974972], [1.520885, 4.221966, 38.928136], [4.222885, 3.883011, 23.024751], [4.222885, 3.882602, 30.977915], [4.222885, 3.882193, 38.931079], [4.222885, 3.883113, 0.001471], [0.002144, -0.000204, 25.011571], [0.002144, -0.000613, 32.964735], [0.002144, -0.001022, 40.917899], [2.699856, 2.701796, 25.011571], [2.699856, 2.701387, 32.964735], [2.699856, 2.700978, 40.917899], [1.520885, 1.180807, 27.001333], [1.520885, 1.180398, 34.954497], [1.520885, 1.179989, 42.907661], [4.222885, 1.52058, 26.998391], [4.222885, 1.520171, 34.951555], [4.222885, 1.519762, 42.904719], [1.181115, 3.882807, 27.001333], [1.181115, 3.882398, 34.954497], [1.181115, 3.881989, 42.907661], [3.883115, 4.22258, 26.998391], [3.883115, 4.222171, 34.951555], [3.883115, 4.221762, 42.904719], [5.401856, -0.0, 21.034989], [5.401856, -0.000409, 28.988153], [5.401856, -0.000818, 36.941317], [5.401856, -0.001227, 44.894481], [2.704144, 2.701591, 28.988153], [2.704144, 2.701182, 36.941317], [2.704144, 2.700773, 44.894481], [0.0, -0.000102, 23.02328], [0.0, -0.000511, 30.976444], [0.0, -0.00092, 38.929608], [2.702, 2.701898, 23.02328], [2.702, 2.701489, 30.976444], [2.702, 2.70108, 38.929608], [2.702, 2.702, 0.0], [0.0, -0.000307, 26.999862], [0.0, -0.000716, 34.953026], [0.0, -0.001125, 42.90619], [2.702, 2.701693, 26.999862], [2.702, 2.701284, 34.953026], [2.702, 2.700875, 42.90619], [2.701988, -0.000204, 25.011571], [2.701988, -0.000613, 32.964735], [2.701988, -0.001022, 40.917899], [1.2e-05, 2.701796, 25.011571], [1.2e-05, 2.701387, 32.964735], [1.2e-05, 2.700978, 40.917899], [2.702012, -0.0, 21.034989], [2.702012, -0.000409, 28.988153], [2.702012, -0.000818, 36.941317], [2.702012, -0.001227, 44.894481], [5.403988, 2.701591, 28.988153], [5.403988, 2.701182, 36.941317], [5.403988, 2.700773, 44.894481]]}, "structure_after_relaxing_A": {"symbols": ["O", "O", "O", "O", "O", "O", "O", "O", "O", "O", "O", "O", "O", "O", "O", "O", "O", "O", "O", "O", "O", "O", "O", "O", "O", "O", "O", "O", "O", "O", "O", "O", "O", "Ge", "Ge", "Ge", "Ge", "Ge", "Ge", "Ge", "Ge", "Ge", "Ge", "Ge", "Sr", "Sr", "Sr", "Pb", "Pb", "Pb", "Sr", "Sr", "Pb", "Pb", "Pb", "O", "O", "O", "O", "O", "O", "O", "O", "O", "O", "O", "O", "O", "O", "O", "O", "O", "O", "O", "O", "O", "O", "O", "O", "O", "O", "O", "O", "O", "O", "O", "O", "O", "O", "O", "O", "O", "O", "O", "Ti", "Ti", "Ti", "Ti", "Ti", "Ti", "Ti", "Ti", "Ti", "Ti", "Ti", "Ti", "Ti", "Sr", "Sr", "Sr", "Sr", "Sr", "Sr", "Sr", "Sr", "Sr", "Sr", "Sr", "Sr", "Sr"], "cell": [[5.404, 0.0, 0.0], [0.0, 5.404, 0.0], [0.0, -0.001329, 46.882772]], "positions": [[1.318055, 1.336508, 46.813905], [1.370118, 1.331889, 7.648686], [1.363363, 1.338625, 15.298609], [4.034586, 1.33258, 7.649669], [4.027511, 1.325446, 15.300207], [1.353997, 4.106072, 46.814655], [1.369414, 4.07142, 7.648506], [1.3765, 4.078453, 15.299225], [4.033882, 4.072111, 7.649488], [4.040646, 4.065297, 15.299234], [0.00099, 5.404489, 1.905126], [0.000794, -0.000159, 9.561359], [0.000476, -0.000123, 17.21065], [2.702361, 2.703831, 1.943402], [2.701282, 2.702236, 9.561359], [2.701618, 2.702057, 17.210661], [1.371666, 1.326961, 3.819174], [1.370118, 1.331889, 11.474032], [1.396625, 1.305402, 19.129893], [4.043837, 1.337996, 3.818003], [4.034586, 1.33258, 11.473049], [4.065589, 1.363491, 19.129053], [1.360358, 4.067636, 3.81846], [1.369414, 4.07142, 11.474212], [1.338551, 4.040486, 19.129658], [4.033894, 4.077997, 3.817274], [4.033882, 4.072111, 11.473229], [4.007494, 4.098497, 19.129576], [5.403244, -0.001567, 5.739087], [5.403206, 0.000159, 13.385903], [2.70319, 2.7027, 5.734936], [2.702718, 2.701764, 13.385903], [2.702316, 2.701874, 21.017567], [-0.000285, 0.002565, -0.057658], [0.0, 0.0, 7.649087], [-3.3e-05, -2.5e-05, 15.298705], [2.702, 2.702, 7.649087], [2.702098, 2.70193, 15.298715], [-0.000271, 0.003182, 3.817138], [0.0, 0.0, 11.473631], [5.2e-05, -4.4e-05, 19.127087], [2.701213, 2.704559, 3.82416], [2.702, 2.702, 11.473631], [2.702033, 2.701964, 19.127075], [2.701527, 0.002834, 1.904014], [2.702118, 0.000175, 9.561359], [2.702027, -3.7e-05, 17.210817], [5.402153, 2.707067, 1.938241], [5.403775, 2.701981, 9.561359], [5.404057, 2.701953, 17.204332], [2.701873, 5.405796, 5.735036], [2.701882, -0.000175, 13.385903], [-0.000373, 2.704875, 5.741643], [0.000225, 2.702019, 13.385903], [-4e-06, 2.701955, 21.006976], [1.221041, 1.480991, 23.061063], [1.181115, 1.520375, 30.974972], [1.18291, 1.521099, 38.928855], [3.905583, 1.203506, 23.050708], [3.883115, 1.180602, 30.977915], [3.883658, 1.183912, 38.930185], [4.051571, 1.302636, -0.06793], [1.498707, 4.200565, 23.050096], [1.520885, 4.222375, 30.974972], [1.520348, 4.221448, 38.928446], [4.183109, 3.92297, 23.061477], [4.222885, 3.882602, 30.977915], [4.220399, 3.88437, 38.930052], [4.086855, 4.071967, -0.068648], [0.00053, -0.000228, 25.015289], [0.002144, -0.000613, 32.964735], [0.000767, -0.000107, 40.916891], [2.701465, 2.701911, 25.015316], [2.699856, 2.701387, 32.964735], [2.701487, 2.702377, 40.918095], [1.518814, 1.182994, 27.004675], [1.520885, 1.180398, 34.954497], [1.51711, 1.184096, 42.899003], [4.221335, 1.519205, 27.000754], [4.222885, 1.520171, 34.951555], [4.218481, 1.514583, 42.902477], [1.182715, 3.884581, 27.002052], [1.181115, 3.882398, 34.954497], [1.185827, 3.885944, 42.903157], [3.884964, 4.220829, 27.00351], [3.883115, 4.222171, 34.951555], [3.889406, 4.215931, 42.899744], [5.403758, 4.6e-05, 21.017561], [5.402632, -0.000382, 28.989249], [5.401856, -0.000818, 36.941317], [5.405199, 0.001109, 44.898032], [2.703342, 2.701572, 28.98934], [2.704144, 2.701182, 36.941317], [2.701888, 2.702248, 44.884447], [-6.8e-05, -0.000118, 23.040275], [0.0, -0.000511, 30.976444], [0.000603, -0.001024, 38.93892], [2.701843, 2.701934, 23.040223], [2.702, 2.701489, 30.976444], [2.702505, 2.700889, 38.918582], [2.700497, 2.703768, -0.060535], [-0.000159, -0.000217, 27.003252], [0.0, -0.000716, 34.953026], [0.000793, 0.005134, 42.921743], [2.702044, 2.701792, 27.003185], [2.702, 2.701284, 34.953026], [2.70062, 2.706734, 42.881389], [2.701954, -4.7e-05, 25.010788], [2.701988, -0.000613, 32.964735], [2.702701, 0.000854, 40.918374], [-2.5e-05, 2.701902, 25.006926], [1.2e-05, 2.701387, 32.964735], [-0.000441, 2.703071, 40.92009], [2.702008, -2.1e-05, 21.035761], [2.701894, -0.000183, 28.988454], [2.702012, -0.000818, 36.941317], [2.70245, 0.001826, 44.897764], [5.404041, 2.701807, 28.987546], [5.403988, 2.701182, 36.941317], [5.402609, 2.7047, 44.90842]]}}, "run_times": ["r²SCAN relaxation of a strained layer in the DFT code, 4 runs (20 atoms): 28 to 75 s each on 16 vCPUs (Intel Xeon).", "r²SCAN bands and permittivity of a strained layer in the DFT code, 2 runs (20 atoms): 172 to 271 s each on 16 vCPUs (Intel Xeon).", "r²SCAN, HSE06, dielectric-dependent hybrid and spin–orbit levels of a strained layer in the DFT code, 2 runs (20 atoms): 131 to 156 s each on 16 vCPUs (Intel Xeon).", "r²SCAN relaxation of the superlattice (120 atoms): 214 s on 16 vCPUs (Intel Xeon)."]}